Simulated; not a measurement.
{"material": "CaAg on 3C-SiC(001)", "family": "contacts to silicon carbide", "design": {"semiconductor": "3C-SiC", "face": "(001)", "contact": "CaAg"}, "name": "CaAg on 3C-SiC(001)", "semiconductor": "3C-SiC", "semiconductor_face": "(001)", "contact": "CaAg", "contact_structure": "relaxed from COD 1509163", "contact_space_group": "Cmcm", "spin": "none, so any magnetic order is left out", "terminating_element": null, "segregated_element": null, "method": "Periodic cells of alternating semiconductor and contact, each with two interfaces and its own orientation of the contact, which takes the strain. The learned potential PET-MAD chose each cell's endings and arrangement. Our DFT code then relaxed all but the semiconductor's middle in r²SCAN (PAW, 480 eV). A barrier joins r²SCAN's Fermi level to the bulk's HSE06 band edges through the electrostatic potential in that middle, with spin–orbit coupling in the valence edge. It and the interface energy are means of the cell's two interfaces. The interface energy is against the bulk semiconductor and the strained contact, whose strain energy is the learned potential's, at the chemical potentials given, which are in the middle of any range that is left free, and against the pure element for any added atoms. That with no reservoir has each cell at the potentials that favour it least, of those that the two crystals allow. A relaxation has settled once its forces are under 0.12 eV/Å and the next step promises under 0.03 eV, or once they are under 0.35 eV/Å and two steps have gained under 0.03 eV.", "check_against_measurements": {"summary": "This method failed its comparison with measurements on such contacts. Against 8 published barriers of cleanly laid or reacted contacts on bare 6H-SiC, it was 0.39 eV off (root mean square), and 0.18 eV too high on average. Seven more, on oxygen-covered 3C-SiC, were 0.71 eV too low. Over all 15, the difference between two contacts was 0.51 eV off, which is worse than the 0.41 eV of predicting none, and had the right sign in only 12 of 23 pairs that differ by 0.2 eV or more. Most compounds, and interface energies, are unchecked. The calculated gaps are 0.11 to 0.14 eV under the measured ones in Hara's thesis (Kyoto University). So these values are this method's, and aren't known to be a real contact's.", "properties": {}}, "notes": ["every interface is clean and at 0 K; the search lets the outer 3 to 4 Å of each crystal mix, which for a reactive metal can take up most or all of the contact, as that may be only 11 Å thick", "the search is short and can miss the lowest arrangement, and the barriers have no image lowering or band bending", "the k-mesh is shifted to leave out the zone's centre, so states at a band's very edge aren't sampled; a negative barrier means that the Fermi level lies in the band, and its size is rough", "VASP supplied the band edges' small steps from the k-mesh to the true extrema, and the spin–orbit shift"], "electron_barrier_eV": 0.52, "hole_barrier_eV": 1.7, "hse06_band_gap_eV": 2.22, "interface_energy_J_per_m2": 1.43, "interface_energy_with_no_reservoir_J_per_m2": 1.9, "values_are": "means over the cells", "cells_without_a_result": 0, "barrier_standard_error_eV": 0.19, "barrier_standard_error_is": "from the 0.27 eV by which such a contact's cells usually scatter", "chemical_potentials_against_the_elements_eV": {"Si": -0.36, "C": -0.36, "Ca": -0.31, "Ag": -0.31}, "cells": [{"contact_face": "(010)", "contact_strains_percent": [6.0, -5.7], "area_angstrom2": 37.9, "formula": "C36Ag10Ca12Si41", "electron_barrier_eV": 0.6, "hole_barrier_eV": 1.62, "interface_energy_J_per_m2": 1.41, "rough_electron_barriers_at_the_semiconductors_upper_and_lower_faces_from_the_field_in_its_middle_eV": [0.47, 0.73], "k_mesh": [4, 4, 1], "largest_force_eV_per_angstrom": 0.048, "relaxation_settled": true, "thickest_mixed_layer_angstrom": 0.0, "contact_atoms": 22, "contact_atoms_over_3.6_angstrom_from_the_semiconductors": 15, "structure_from_the_learned_potential": {"lattice_angstrom": [[6.157, 0.0, 0.0], [0.0, 6.157, 0.0], [-1.54, 3.055, 38.472]], "species": ["Ca", "Ca", "Ca", "Ca", "Ag", "Si", "Si", "Si", "Si", "Si", "C", "C", "C", "C", "Si", "Si", "Si", "Si", "C", "C", "C", "C", "Si", "Si", "Si", "Si", "C", "C", "C", "C", "Si", "Si", "Si", "Si", "C", "C", "C", "C", "Si", "Si", "Si", "Si", "C", "C", "C", "C", "Si", "Si", "Si", "Si", "C", "C", "C", "C", "Si", "Si", "Si", "Si", "C", "C", "C", "C", "Si", "Si", "Si", "Si", "C", "C", "C", "C", "Si", "Si", "Si", "Si", "C", "C", "C", "C", "Si", "Si", "Si", "Si", "Ag", "Ca", "Ca", "Ca", "Ca", "Ag", "Ag", "Ag", "Ag", "Ca", "Ca", "Ca", "Ca", "Ag", "Ag", "Ag", "Ag"], "cartesian_positions_angstrom": [[3.071, 4.644, -15.504], [6.146, 1.552, -15.382], [3.069, 1.577, -13.048], [6.154, 4.63, -13.036], [3.079, 4.632, -12.199], [6.154, 1.548, -12.176], [1.677, 1.544, -10.354], [4.482, 1.543, -10.355], [1.273, 4.622, -10.349], [4.882, 4.621, -10.348], [1.536, 0.008, -9.26], [1.536, 3.081, -9.259], [4.62, 0.007, -9.26], [4.62, 3.08, -9.26], [3.079, 6.148, -8.178], [3.079, 3.096, -8.178], [6.157, 0.02, -8.166], [6.157, 3.066, -8.167], [3.078, 1.543, -7.094], [-0.0, 4.622, -7.09], [3.078, 4.622, -7.08], [6.157, 1.543, -7.068], [4.62, 4.62, -5.991], [1.538, 4.62, -5.991], [1.544, 1.541, -5.988], [4.614, 1.541, -5.989], [1.54, 0.001, -4.9], [1.54, 3.081, -4.901], [4.617, 0.001, -4.9], [4.617, 3.081, -4.901], [3.079, 3.079, -3.81], [3.079, 0.0, -3.81], [6.157, 3.079, -3.81], [6.157, 0.0, -3.81], [3.079, 4.618, -2.721], [3.079, 1.539, -2.721], [6.157, 4.618, -2.721], [6.157, 1.539, -2.721], [4.618, 1.539, -1.633], [4.618, 4.618, -1.633], [1.539, 1.539, -1.633], [1.539, 4.618, -1.633], [4.618, 3.079, -0.544], [4.618, 0.0, -0.544], [1.539, 3.079, -0.544], [1.539, 0.0, -0.544], [0.0, 0.0, 0.544], [0.0, 3.079, 0.544], [3.079, 0.0, 0.544], [3.079, 3.079, 0.544], [0.0, 1.539, 1.633], [0.0, 4.618, 1.633], [3.079, 1.539, 1.633], [3.079, 4.618, 1.633], [1.539, 4.618, 2.721], [1.539, 1.539, 2.721], [4.618, 4.618, 2.721], [4.618, 1.539, 2.721], [1.539, 0.0, 3.81], [1.539, 3.079, 3.81], [4.618, 0.0, 3.81], [4.618, 3.079, 3.81], [3.086, 3.083, 4.897], [3.086, -0.009, 4.897], [6.15, 3.084, 4.898], [6.15, -0.009, 4.897], [3.094, 1.536, 5.973], [6.142, 1.537, 5.973], [3.092, 4.616, 6.011], [6.146, 4.616, 6.012], [1.54, 1.535, 7.014], [1.541, 4.614, 7.082], [4.618, 1.535, 7.078], [4.619, 4.614, 7.134], [1.54, 3.053, 8.116], [1.54, 0.017, 8.117], [4.618, 0.005, 8.226], [4.618, 3.066, 8.228], [0.047, 2.788, 9.244], [3.033, 2.789, 9.246], [0.046, 0.278, 9.247], [3.034, 0.279, 9.25], [1.529, 4.614, 10.803], [4.611, 4.607, 11.337], [1.532, 1.534, 11.635], [1.533, 4.609, 14.049], [4.614, 1.533, 14.166], [1.534, 1.533, 14.799], [4.61, 4.613, 14.726], [6.136, 6.137, 16.547], [3.083, 3.088, 16.546], [6.158, 3.072, 17.295], [3.061, 6.148, 17.295], [6.143, 6.149, 19.767], [3.078, 3.074, 19.766], [6.152, 3.088, 20.507], [3.068, 6.14, 20.505], [4.609, 1.533, 22.236], [1.527, 4.62, 22.274]]}, "structure_relaxed_in_r2scan": {"lattice_angstrom": [[6.157, 0.0, 0.0], [0.0, 6.157, 0.0], [-1.543, 3.055, 38.403]], "species": ["Ca", "Ca", "Ca", "Ca", "Ag", "Si", "Si", "Si", "Si", "Si", "C", "C", "C", "C", "Si", "Si", "Si", "Si", "C", "C", "C", "C", "Si", "Si", "Si", "Si", "C", "C", "C", "C", "Si", "Si", "Si", "Si", "C", "C", "C", "C", "Si", "Si", "Si", "Si", "C", "C", "C", "C", "Si", "Si", "Si", "Si", "C", "C", "C", "C", "Si", "Si", "Si", "Si", "C", "C", "C", "C", "Si", "Si", "Si", "Si", "C", "C", "C", "C", "Si", "Si", "Si", "Si", "C", "C", "C", "C", "Si", "Si", "Si", "Si", "Ag", "Ca", "Ca", "Ca", "Ca", "Ag", "Ag", "Ag", "Ag", "Ca", "Ca", "Ca", "Ca", "Ag", "Ag", "Ag", "Ag"], "cartesian_positions_angstrom": [[3.075, 4.641, -15.47], [6.151, 1.552, -15.327], [3.075, 1.568, -13.009], [6.156, 4.628, -13.017], [3.078, 4.632, -12.18], [6.155, 1.545, -12.169], [1.661, 1.544, -10.349], [4.494, 1.538, -10.349], [1.284, 4.62, -10.371], [4.872, 4.619, -10.371], [1.534, 0.005, -9.274], [1.536, 3.08, -9.271], [4.62, 0.002, -9.272], [4.622, 3.077, -9.274], [3.078, 6.143, -8.188], [3.078, 3.095, -8.188], [6.156, 0.019, -8.174], [6.157, 3.062, -8.174], [3.078, 1.54, -7.096], [-0.0, 4.619, -7.093], [3.078, 4.619, -7.084], [6.157, 1.54, -7.07], [4.62, 4.619, -5.995], [1.537, 4.618, -5.995], [1.545, 1.54, -5.994], [4.612, 1.54, -5.994], [1.54, 0.0, -4.901], [1.54, 3.079, -4.9], [4.617, 0.0, -4.9], [4.617, 3.08, -4.901], [3.079, 3.079, -3.81], [3.079, 0.0, -3.81], [6.157, 3.079, -3.81], [6.157, 0.0, -3.81], [3.079, 4.618, -2.721], [3.079, 1.539, -2.721], [6.157, 4.618, -2.721], [6.157, 1.539, -2.721], [4.618, 1.539, -1.633], [4.618, 4.618, -1.633], [1.539, 1.539, -1.633], [1.539, 4.618, -1.633], [4.618, 3.079, -0.544], [4.618, 0.0, -0.544], [1.539, 3.079, -0.544], [1.539, 0.0, -0.544], [0.0, 0.0, 0.544], [0.0, 3.079, 0.544], [3.079, 0.0, 0.544], [3.079, 3.079, 0.544], [0.0, 1.539, 1.633], [0.0, 4.618, 1.633], [3.079, 1.539, 1.633], [3.079, 4.618, 1.633], [1.539, 4.618, 2.721], [1.539, 1.539, 2.721], [4.618, 4.618, 2.721], [4.618, 1.539, 2.721], [1.539, 0.0, 3.81], [1.539, 3.079, 3.81], [4.618, 0.0, 3.81], [4.618, 3.079, 3.81], [3.084, 3.086, 4.904], [3.084, -0.009, 4.904], [6.151, 3.086, 4.904], [6.151, -0.009, 4.904], [3.092, 1.538, 5.981], [6.144, 1.539, 5.981], [3.086, 4.617, 6.019], [6.15, 4.617, 6.018], [1.539, 1.538, 7.035], [1.539, 4.616, 7.108], [4.618, 1.538, 7.095], [4.618, 4.617, 7.142], [1.54, 3.055, 8.143], [1.538, 0.02, 8.143], [4.617, 0.006, 8.234], [4.618, 3.071, 8.235], [0.04, 2.802, 9.274], [3.041, 2.799, 9.276], [0.037, 0.276, 9.274], [3.039, 0.273, 9.275], [1.527, 4.615, 10.795], [4.609, 4.615, 11.26], [1.54, 1.535, 11.568], [1.531, 4.611, 13.985], [4.613, 1.533, 14.115], [1.534, 1.533, 14.765], [4.61, 4.612, 14.648], [6.138, 6.125, 16.487], [3.084, 3.098, 16.487], [6.147, 3.075, 17.269], [3.074, 6.148, 17.269], [6.157, 6.15, 19.704], [3.063, 3.073, 19.704], [6.127, 3.112, 20.489], [3.093, 6.111, 20.487], [4.612, 1.529, 22.144], [1.529, 4.616, 22.226]]}}, {"contact_face": "(110)", "contact_strains_percent": [2.4, -0.0], "area_angstrom2": 56.9, "formula": "C54Ag13Ca16Si60", "electron_barrier_eV": 0.44, "hole_barrier_eV": 1.78, "interface_energy_J_per_m2": 1.45, "k_mesh": [4, 4, 1], "largest_force_eV_per_angstrom": 0.104, "relaxation_settled": true, "thickest_mixed_layer_angstrom": 0.0, "contact_atoms": 29, "contact_atoms_over_3.6_angstrom_from_the_semiconductors": 20, "structure_from_the_learned_potential": {"lattice_angstrom": [[6.157, 0.0, 0.0], [0.0, 9.236, 0.0], [2.364, -0.819, 35.711]], "species": ["Ag", "Ag", "Ag", "Ag", "Ca", "Ca", "Ca", "Ca", "Ag", "Si", "Si", "Si", "Si", "Si", "Si", "C", "C", "C", "C", "C", "C", "Si", "Si", "Si", "Si", "Si", "Si", "C", "C", "C", "C", "C", "C", "Si", "Si", "Si", "Si", "Si", "Si", "C", "C", "C", "C", "C", "C", "Si", "Si", "Si", "Si", "Si", "Si", "C", "C", "C", "C", "C", "C", "Si", "Si", "Si", "Si", "Si", "Si", "C", "C", "C", "C", "C", "C", "Si", "Si", "Si", "Si", "Si", "Si", "C", "C", "C", "C", "C", "C", "Si", "Si", "Si", "Si", "Si", "Si", "C", "C", "C", "C", "C", "C", "Si", "Si", "Si", "Si", "Si", "Si", "C", "C", "C", "C", "C", "C", "Si", "Si", "Si", "Si", "Si", "Si", "C", "C", "C", "C", "C", "C", "Si", "Si", "Si", "Si", "Si", "Si", "Ca", "Ca", "Ca", "Ca", "Ag", "Ag", "Ag", "Ag", "Ca", "Ca", "Ca", "Ca", "Ag", "Ag", "Ag", "Ag", "Ca", "Ca", "Ca", "Ca"], "cartesian_positions_angstrom": [[1.714, 8.477, -14.931], [1.723, 3.899, -14.906], [0.028, 1.565, -14.676], [0.14, 6.187, -14.385], [3.098, 1.575, -13.301], [3.062, 6.184, -12.894], [0.032, 3.266, -12.171], [0.031, 9.062, -12.185], [6.121, 6.169, -11.65], [1.847, 1.544, -10.419], [4.32, 1.544, -10.417], [4.307, 4.7, -10.302], [4.308, 7.624, -10.298], [1.84, 7.618, -10.292], [1.847, 4.706, -10.297], [1.553, 3.094, -9.32], [1.553, 9.231, -9.318], [4.604, 3.094, -9.319], [4.604, 9.231, -9.318], [4.582, 6.162, -9.148], [1.573, 6.161, -9.142], [6.157, 9.236, -8.235], [0.0, 3.087, -8.236], [3.078, 3.09, -8.171], [3.079, 9.234, -8.17], [6.156, 6.16, -8.142], [3.079, 6.161, -8.049], [-0.0, 1.543, -7.141], [3.078, 1.544, -7.104], [-0.001, 4.599, -7.094], [6.156, 7.721, -7.094], [3.079, 4.595, -7.041], [3.079, 7.728, -7.041], [4.626, 1.542, -6.009], [1.531, 1.542, -6.008], [1.529, 4.604, -5.98], [4.628, 4.604, -5.979], [1.529, 7.714, -5.98], [4.628, 7.715, -5.979], [1.534, 3.07, -4.902], [1.534, 6.159, -4.906], [1.534, 0.012, -4.902], [4.622, 3.07, -4.901], [4.622, 6.159, -4.906], [4.622, 0.013, -4.902], [3.079, 0.0, -3.81], [3.079, 3.079, -3.81], [3.079, 6.157, -3.81], [6.157, 0.0, -3.81], [6.157, 3.079, -3.81], [6.157, 6.157, -3.81], [3.079, 1.539, -2.721], [3.079, 4.618, -2.721], [3.079, 7.696, -2.721], [6.157, 1.539, -2.721], [6.157, 4.618, -2.721], [6.157, 7.696, -2.721], [4.618, 7.696, -1.633], [4.618, 1.539, -1.633], [4.618, 4.618, -1.633], [1.539, 7.696, -1.633], [1.539, 1.539, -1.633], [1.539, 4.618, -1.633], [4.618, 0.0, -0.544], [4.618, 3.079, -0.544], [4.618, 6.157, -0.544], [1.539, 0.0, -0.544], [1.539, 3.079, -0.544], [1.539, 6.157, -0.544], [0.0, 6.157, 0.544], [0.0, 0.0, 0.544], [0.0, 3.079, 0.544], [3.079, 6.157, 0.544], [3.079, 0.0, 0.544], [3.079, 3.079, 0.544], [0.0, 7.696, 1.633], [0.0, 1.539, 1.633], [0.0, 4.618, 1.633], [3.079, 7.696, 1.633], [3.079, 1.539, 1.633], [3.079, 4.618, 1.633], [1.539, 4.618, 2.721], [1.539, 7.696, 2.721], [1.539, 1.539, 2.721], [4.618, 4.618, 2.721], [4.618, 7.696, 2.721], [4.618, 1.539, 2.721], [1.539, 6.157, 3.81], [1.539, 0.0, 3.81], [1.539, 3.079, 3.81], [4.618, 6.157, 3.81], [4.618, 0.0, 3.81], [4.618, 3.079, 3.81], [3.074, 3.077, 4.906], [3.074, 6.147, 4.895], [3.074, 0.005, 4.895], [6.162, 3.077, 4.906], [6.162, 6.146, 4.894], [6.162, 0.005, 4.895], [0.012, 7.693, 5.96], [3.067, 7.694, 5.96], [3.072, 1.543, 6.01], [0.007, 1.543, 6.011], [0.007, 4.609, 6.012], [3.072, 4.61, 6.011], [4.618, 7.691, 7.001], [1.54, 7.693, 7.054], [4.618, 1.535, 7.085], [4.618, 4.613, 7.086], [1.54, 1.526, 7.114], [1.54, 4.622, 7.114], [4.618, 9.209, 8.094], [4.618, 6.174, 8.095], [1.541, 6.175, 8.182], [1.542, 9.21, 8.184], [4.618, 3.074, 8.205], [1.54, 3.075, 8.236], [6.103, 8.99, 9.209], [3.137, 8.992, 9.213], [6.103, 6.392, 9.212], [3.135, 6.388, 9.214], [3.099, 3.071, 9.305], [6.136, 3.067, 9.306], [1.536, 5.011, 11.193], [1.534, 1.123, 11.196], [4.598, 7.681, 11.676], [4.616, 3.056, 12.012], [1.355, 7.683, 13.184], [1.459, 3.065, 13.538], [5.901, 5.399, 13.768], [5.89, 0.726, 13.756], [2.867, 5.466, 14.843], [2.845, 0.662, 14.856], [5.868, 7.698, 15.916], [5.776, 3.043, 15.946], [2.757, 7.684, 17.067], [2.692, 3.059, 16.936], [1.097, 5.37, 17.507], [1.15, 0.754, 17.64], [4.143, 5.348, 18.624], [4.225, 0.774, 18.602], [0.985, 7.576, 19.727], [1.008, 3.158, 19.72]]}, "structure_relaxed_in_r2scan": {"lattice_angstrom": [[6.157, 0.0, 0.0], [0.0, 9.236, 0.0], [2.512, -0.805, 36.03]], "species": ["Ag", "Ag", "Ag", "Ag", "Ca", "Ca", "Ca", "Ca", "Ag", "Si", "Si", "Si", "Si", "Si", "Si", "C", "C", "C", "C", "C", "C", "Si", "Si", "Si", "Si", "Si", "Si", "C", "C", "C", "C", "C", "C", "Si", "Si", "Si", "Si", "Si", "Si", "C", "C", "C", "C", "C", "C", "Si", "Si", "Si", "Si", "Si", "Si", "C", "C", "C", "C", "C", "C", "Si", "Si", "Si", "Si", "Si", "Si", "C", "C", "C", "C", "C", "C", "Si", "Si", "Si", "Si", "Si", "Si", "C", "C", "C", "C", "C", "C", "Si", "Si", "Si", "Si", "Si", "Si", "C", "C", "C", "C", "C", "C", "Si", "Si", "Si", "Si", "Si", "Si", "C", "C", "C", "C", "C", "C", "Si", "Si", "Si", "Si", "Si", "Si", "C", "C", "C", "C", "C", "C", "Si", "Si", "Si", "Si", "Si", "Si", "Ca", "Ca", "Ca", "Ca", "Ag", "Ag", "Ag", "Ag", "Ca", "Ca", "Ca", "Ca", "Ag", "Ag", "Ag", "Ag", "Ca", "Ca", "Ca", "Ca"], "cartesian_positions_angstrom": [[1.694, 8.471, -14.959], [1.714, 3.878, -14.907], [0.015, 1.55, -14.719], [0.159, 6.175, -14.413], [3.085, 1.54, -13.237], [3.065, 6.169, -12.808], [0.017, 3.247, -12.176], [0.021, 9.064, -12.188], [6.122, 6.158, -11.679], [1.817, 1.538, -10.405], [4.344, 1.538, -10.406], [4.32, 4.687, -10.324], [4.322, 7.629, -10.324], [1.827, 7.623, -10.322], [1.83, 4.692, -10.323], [1.554, 3.088, -9.312], [1.554, 9.226, -9.31], [4.605, 3.087, -9.312], [4.605, 9.227, -9.31], [4.585, 6.158, -9.169], [1.571, 6.157, -9.164], [6.158, 9.234, -8.233], [0.0, 3.081, -8.234], [3.079, 3.083, -8.175], [3.078, 9.232, -8.174], [6.156, 6.158, -8.159], [3.078, 6.158, -8.068], [-0.001, 1.54, -7.124], [3.08, 1.54, -7.091], [0.0, 4.6, -7.094], [6.156, 7.715, -7.093], [3.078, 4.594, -7.044], [3.079, 7.721, -7.043], [4.626, 1.54, -6.003], [1.532, 1.539, -6.005], [1.529, 4.606, -5.984], [4.628, 4.607, -5.985], [1.529, 7.708, -5.984], [4.628, 7.706, -5.984], [1.534, 3.071, -4.899], [1.535, 6.157, -4.901], [1.534, 0.007, -4.899], [4.623, 3.074, -4.899], [4.622, 6.156, -4.9], [4.623, 0.005, -4.899], [3.079, 0.0, -3.81], [3.079, 3.079, -3.81], [3.079, 6.157, -3.81], [6.157, 0.0, -3.81], [6.157, 3.079, -3.81], [6.157, 6.157, -3.81], [3.079, 1.539, -2.721], [3.079, 4.618, -2.721], [3.079, 7.696, -2.721], [6.157, 1.539, -2.721], [6.157, 4.618, -2.721], [6.157, 7.696, -2.721], [4.618, 7.696, -1.633], [4.618, 1.539, -1.633], [4.618, 4.618, -1.633], [1.539, 7.696, -1.633], [1.539, 1.539, -1.633], [1.539, 4.618, -1.633], [4.618, 0.0, -0.544], [4.618, 3.079, -0.544], [4.618, 6.157, -0.544], [1.539, 0.0, -0.544], [1.539, 3.079, -0.544], [1.539, 6.157, -0.544], [0.0, 6.157, 0.544], [0.0, 0.0, 0.544], [0.0, 3.079, 0.544], [3.079, 6.157, 0.544], [3.079, 0.0, 0.544], [3.079, 3.079, 0.544], [0.0, 7.696, 1.633], [0.0, 1.539, 1.633], [0.0, 4.618, 1.633], [3.079, 7.696, 1.633], [3.079, 1.539, 1.633], [3.079, 4.618, 1.633], [1.539, 4.618, 2.721], [1.539, 7.696, 2.721], [1.539, 1.539, 2.721], [4.618, 4.618, 2.721], [4.618, 7.696, 2.721], [4.618, 1.539, 2.721], [1.539, 6.157, 3.81], [1.539, 0.0, 3.81], [1.539, 3.079, 3.81], [4.618, 6.157, 3.81], [4.618, 0.0, 3.81], [4.618, 3.079, 3.81], [3.076, 3.078, 4.907], [3.076, 6.15, 4.896], [3.076, 0.007, 4.896], [6.159, 3.077, 4.907], [6.16, 6.15, 4.896], [6.159, 0.007, 4.896], [0.006, 7.696, 5.966], [3.072, 7.696, 5.964], [3.076, 1.542, 6.006], [0.002, 1.542, 6.007], [0.002, 4.614, 6.005], [3.076, 4.613, 6.005], [4.617, 7.696, 7.026], [1.54, 7.696, 7.062], [4.617, 1.546, 7.093], [4.617, 4.61, 7.091], [1.539, 1.533, 7.105], [1.539, 4.623, 7.103], [4.616, 9.219, 8.123], [4.616, 6.172, 8.121], [1.539, 6.174, 8.179], [1.539, 9.216, 8.18], [4.618, 3.079, 8.223], [1.539, 3.079, 8.218], [6.114, 9.101, 9.258], [3.12, 9.103, 9.26], [6.113, 6.287, 9.258], [3.12, 6.283, 9.26], [3.078, 3.084, 9.339], [6.157, 3.081, 9.338], [1.526, 5.041, 11.382], [1.53, 1.116, 11.38], [4.597, 7.691, 11.725], [4.612, 3.084, 12.096], [1.306, 7.691, 13.307], [1.464, 3.077, 13.692], [5.915, 5.403, 13.944], [5.884, 0.74, 13.899], [2.893, 5.509, 15.014], [2.857, 0.638, 15.027], [5.917, 7.716, 16.108], [5.79, 3.042, 16.114], [2.792, 7.687, 17.302], [2.702, 3.065, 17.118], [1.158, 5.373, 17.663], [1.236, 0.759, 17.836], [4.203, 5.344, 18.862], [4.308, 0.781, 18.861], [1.085, 7.549, 19.982], [1.118, 3.184, 19.972]]}}], "notes_on_the_results": {"notes": ["the search could add or remove atoms at the chemical potentials given, as if from a reservoir, and the interface energy includes what that gained; had the two crystals been their only source, with pure elements left over, the same cells would give 1.90 J/m², or less if those elements reacted in turn"]}, "run_times": ["structure search with the learned potential PET-MAD, 2 runs (99 to 143 atoms): 589 to 699 s each on 16 vCPUs (AMD EPYC).", "r²SCAN relaxation in our DFT code, 2 runs (99 to 143 atoms): 52 to 310 s each on 16 vCPUs (Intel Xeon).", "r²SCAN single point in our DFT code (99 atoms): 233 s on 16 vCPUs (Intel Xeon).", "r²SCAN single point in our DFT code (143 atoms): 215 s on 16 vCPUs (Intel Xeon)."]}